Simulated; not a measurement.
{"formula": "Ba3HfF10", "space_group": "Cmcm", "property": "point defect", "of": {"defect": "Ba on Hf's site"}, "method": {"name": "DD-RSH-CAM supercell at one k-point, with the atoms held where r²SCAN left them after a search in PBEsol, and corrected for its size", "program": "VASP 6.6.1, with our DFT code for the band gap and the permittivities, and pydefect 0.10.1 for the correction"}, "notes": ["Charges from +4 to −2 were calculated, in a supercell of 56 atoms whose images lie 10.6 Å apart. There, at one mean-value k-point, away from Γ, VASP relaxed 27 defect structures with PBEsol, and then, with r²SCAN, the best at each charge that the defect held. A relaxation stops, often at its first step in the second functional, once it is predicted to gain under 4 meV more in the first or 8 meV in the second, and that gain is counted. One that runs out of steps may have up to 50 meV left. The size correction (after Kumagai and Oba) uses a static permittivity of 8.1 to 13.9 by axis.", "The remaining notes are on the crystal's structure and ground state.", "The gap of a halide in r²SCAN is typically 25 to 35% too narrow, by our tests."], "caution": "Some of these results are doubtful; see the notes after them.", "structure": {"cell": {"a": 10.964, "b": 13.302, "c": 6.084}, "sites": [["Ba", "4c", 0, 0.1117, 0.25], ["Ba", "8g", 0.2133, 0.3884, 0.25], ["Hf", "4c", 0, 0.68, 0.25], ["F", "8e", 0.1387, 0, 0], ["F", "8f", 0, 0.3976, 0.0394], ["F", "8g", 0.1621, 0.5961, 0.25], ["F", "16h", 0.1165, 0.2315, 0.5412]], "relaxed_in": "r²SCAN", "starting_structure": "a guess, made by putting other elements into another crystal's structure, and relaxing or resizing it with learned potentials"}, "values": {"stable_charges": null, "transition_levels": null}, "ground_state": {"method": "r²SCAN", "program": "our DFT code", "energy_above_hull_meV_per_atom": 4, "magnetic_order": "none"}, "notes_on_the_results": {"notes": ["VASP then ran DD-RSH-CAM on seven of the defect's structures and on the perfect cell, with the atoms held. Those are the states that were stable in r²SCAN or might become so, and the hybrid hasn't tested any other charge. The valence-band top is the perfect cell's highest level, moved by r²SCAN's step from its k-point to the true top, and the gap of 12.6 eV is DD-RSH-CAM's by our DFT code. These values leave out spin–orbit coupling, which hardly changes the ground state's gap. DD-RSH-CAM's share of exact exchange falls from 100% at short range to 41% at long range, which is the inverse of the crystal's electronic permittivity, and is half way between at 0.3 Å. Where a band edge is made of d levels whose shell isn't full, DD-RSH-CAM's gap can be far too wide: by 1 to 3 eV in the monoxides from MnO to NiO (Liu et al., 2020, J. Phys.: Condens. Matter 32, 015502). In our tests it is 0.7 eV too wide in TiO₂, whose shell is empty, and in LiCoO₂, whose cobalt has no moment, it is 6.5 eV where HSE06 gives 4.2.", "Its levels in DD-RSH-CAM aren't settled, since not every run finished soundly.", "Counting from the valence-band top, the study from r²SCAN's energies, in HSE06's gap of 9.0 eV, has (+3/+1) at 1.20 eV; (+1/0) at 1.43 eV; (0/−1) at 1.63 eV; (−1/−2) at 2.12 eV. That puts (+3/+1) 7.75 eV, (+1/0) 7.52 eV, (0/−1) 7.32 eV and (−1/−2) 6.83 eV below HSE06's conduction-band bottom. Not all of that study's levels are settled.", "These further numbers aren't settled. By DD-RSH-CAM's own states, at +4, +3, +1, 0, −1 and −2, (+3/+1) lies 3.13 eV above the valence-band top, and (+1/−2) lies 3.66 eV above the valence-band top."], "on_the_method": {"known_error": "This sort of defect wasn't checked systematically, but donors' levels deeper than 0.1 eV were 0.4 eV from measured ones on average, and anion vacancies' 0.2 eV."}}, "run_times": {"this_property": ["Our DFT code, r²SCAN DFPT permittivity and Born charges with their ground state (28 atoms, 24 k-points, further k-points of its own for the field's response): 18 s on 16 vCPUs (AMD EPYC).", "Our DFT code, RPA@r²SCAN dielectric matrix at one q-point with its ground state (28 atoms, 2 k-points, 1,851 empty bands, 150 eV screening cutoff): 1.9 min on 16 vCPUs (Intel Xeon).", "Our DFT code, DD-RSH-CAM single point (28 atoms, 3×3×3 k-mesh): 2.6 min on 16 vCPUs (AMD EPYC).", "Our DFT code, DD-RSH-CAM's screened stand-in single point with band energies (28 atoms, 3×3×3 k-mesh, bands at 1 k-point): 3.9 min on 16 vCPUs (Intel Xeon).", "Our DFT code, r²SCAN single point (28 atoms, 24 k-points): 13 s on 4 vCPUs (AMD EPYC).", "Our DFT code, HSE06 single point with band energies (28 atoms, 3×3×3 k-mesh, bands at 1 k-point): 2.8 min on 16 vCPUs (AMD EPYC).", "Our DFT code, r²SCAN single point with band energies (28 atoms, 54 k-points, bands at 4 k-points): 26 s on 4 vCPUs (AMD EPYC).", "Our DFT code, r²SCAN DFPT Γ-point phonons, permittivity and Born charges with their ground state (28 atoms, 24 k-points, further k-points of its own for the field's response): 64 s on 16 vCPUs (AMD EPYC).", "pydefect, finite-size charge corrections, 41 runs: 2 to 4 s each on 4 vCPUs (AMD EPYC), summing to 1.7 min.", "Its runs, timed or not, include those on the perfect crystal, and the semilocal search for the defect's structures."]}}